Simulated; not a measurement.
{"series": "H₂ splitting across Si–C in amorphous films", "what_changes": "the film", "about": "These values are gathered from the members' own records, and the series may have further members that aren't given here. A pair of members is compared in the methods that have both. The methods disagree on it if two put it in opposite orders, each by more than any stated margin, and it's otherwise too close to tell if one is within that margin. Signs are counted likewise. A percentage is null where the mean size is within the margin. Agreement between methods doesn't show that they're right.", "quantities": [{"quantity": "the lowest top over the free gas, in eV", "methods_and_checks": ["Plane-wave PAW DFT in VASP 6.6.1, at Γ, in periodic amorphous cells with no surface, which a learned potential quenched or annealed and DFT relaxed. The learned potential PET-MAD searched the bonds, and r²SCAN+rVV10 repeated a few. The other methods are single points at its structures. A molecule H–Y splits across a bond M–X, to give M–Y and X–H. It reacts, with no second one to help it, and energies have no zero-point term. A top is a path's highest saddle, and its barrier counts from the lowest minimum found before it, inside the film. A lowest value is among the few bonds that DFT repeated, and a typical one is a mean over about three near the potential's median. Energies over the free gas include the strain of making room in a cell of fixed volume, which a surface would spare, and which can outweigh the bonds' own energies in a dense film or for a large molecule. At a metal, Y usually ends among several cations, of which M is only one and needn't be the nearest, so a film's different bonds can give much the same products. In a silicate X may have no second Si, so that the reaction there cuts no bridge between two Si. These reactions missed our thin check against measurements: the lowest energies of reaction were about 1.1 eV (530%) too low, the measured ones lay between our lowest and typical ones, and one of three orders was wrong. In small molecules all four functionals put such tops about 0.2 eV (15%) under CCSD(T)'s, so their agreement doesn't bound the error. A typical value is also unsure by about 0.2 eV (11 to 27%), from the choice of bonds. In films with a metal, a harder search moved values by up to 0.4 eV (about half their size), and a large molecule's typical ones by far more."], "members": [{"member": "amorphous SiBCN with 8% H", "note": "M and X stay bonded.", "r²SCAN+rVV10": 0.81, "r²SCAN": 0.91, "rev-vdW-DF2": 0.87, "PBE0-D3(BJ)": 0.79}, {"member": "amorphous SiOCN with 11% H", "r²SCAN+rVV10": 1.67, "r²SCAN": 1.77, "rev-vdW-DF2": 1.83, "PBE0-D3(BJ)": 1.62}, {"member": "amorphous silicon oxycarbide with 9% C and no H", "r²SCAN+rVV10": 1.45, "r²SCAN": 1.55, "rev-vdW-DF2": 1.49, "PBE0-D3(BJ)": 1.44}, {"member": "hydrogenated amorphous silicon carbide (SiC:H) with 42% H", "r²SCAN+rVV10": 1.9, "r²SCAN": 1.99, "rev-vdW-DF2": 2.0, "PBE0-D3(BJ)": 1.79}, {"member": "hydrogenated amorphous silicon carbonitride (SiCN:H) with 21% H", "r²SCAN+rVV10": 1.37, "r²SCAN": 1.47, "rev-vdW-DF2": 1.49, "PBE0-D3(BJ)": 1.26}, {"member": "hydrogenated amorphous silicon carbonitride (SiCN:H) with 39% H", "r²SCAN+rVV10": 1.75, "r²SCAN": 1.84, "rev-vdW-DF2": 1.82, "PBE0-D3(BJ)": 1.72}, {"member": "organosilicate glass (SiCOH) with CH₂ as a quarter of its bridges", "r²SCAN+rVV10": 2.59, "r²SCAN": 2.67, "rev-vdW-DF2": 2.6, "PBE0-D3(BJ)": 2.59}], "agreement": {"margin": 0.1, "all methods": {"on_each_member's_sign": {"agree": 7, "disagree": 0}, "on_each_pair's_order": {"agree": 18, "disagree": 0, "too_close_to_tell": 3}}, "r²SCAN against r²SCAN+rVV10": {"on_each_member's_sign": {"agree": 7, "disagree": 0}, "on_each_pair's_order": {"agree": 19, "disagree": 0, "too_close_to_tell": 2}, "mean_difference": 0.0943, "mean_absolute_difference_as_percent_of_the_mean_size": 5.7, "mean_absolute_difference_in_changes_between_members_as_percent_of_their_mean_size": 1.3}, "rev-vdW-DF2 against r²SCAN+rVV10": {"on_each_member's_sign": {"agree": 7, "disagree": 0}, "on_each_pair's_order": {"agree": 19, "disagree": 0, "too_close_to_tell": 2}, "mean_difference": 0.08, "mean_absolute_difference_as_percent_of_the_mean_size": 4.9, "mean_absolute_difference_in_changes_between_members_as_percent_of_their_mean_size": 9.7}, "PBE0-D3(BJ) against r²SCAN+rVV10": {"on_each_member's_sign": {"agree": 7, "disagree": 0}, "on_each_pair's_order": {"agree": 18, "disagree": 0, "too_close_to_tell": 3}, "mean_difference": -0.0471, "mean_absolute_difference_as_percent_of_the_mean_size": 2.9, "mean_absolute_difference_in_changes_between_members_as_percent_of_their_mean_size": 8.4}}}, {"quantity": "the barrier at the bond with the lowest top, in eV", "methods_and_checks": ["Plane-wave PAW DFT in VASP 6.6.1, at Γ, in periodic amorphous cells with no surface, which a learned potential quenched or annealed and DFT relaxed. The learned potential PET-MAD searched the bonds, and r²SCAN+rVV10 repeated a few. The other methods are single points at its structures. A molecule H–Y splits across a bond M–X, to give M–Y and X–H. It reacts, with no second one to help it, and energies have no zero-point term. A top is a path's highest saddle, and its barrier counts from the lowest minimum found before it, inside the film. A lowest value is among the few bonds that DFT repeated, and a typical one is a mean over about three near the potential's median. Energies over the free gas include the strain of making room in a cell of fixed volume, which a surface would spare, and which can outweigh the bonds' own energies in a dense film or for a large molecule. At a metal, Y usually ends among several cations, of which M is only one and needn't be the nearest, so a film's different bonds can give much the same products. In a silicate X may have no second Si, so that the reaction there cuts no bridge between two Si. These reactions missed our thin check against measurements: the lowest energies of reaction were about 1.1 eV (530%) too low, the measured ones lay between our lowest and typical ones, and one of three orders was wrong. In small molecules all four functionals put such tops about 0.2 eV (15%) under CCSD(T)'s, so their agreement doesn't bound the error. A typical value is also unsure by about 0.2 eV (11 to 27%), from the choice of bonds. In films with a metal, a harder search moved values by up to 0.4 eV (about half their size), and a large molecule's typical ones by far more."], "members": [{"member": "amorphous SiBCN with 8% H", "note": "M and X stay bonded.", "r²SCAN+rVV10": 0.95, "r²SCAN": 0.94, "rev-vdW-DF2": 1.01, "PBE0-D3(BJ)": 0.95}, {"member": "amorphous SiOCN with 11% H", "r²SCAN+rVV10": 1.8, "r²SCAN": 1.79, "rev-vdW-DF2": 1.95, "PBE0-D3(BJ)": 1.78}, {"member": "amorphous silicon oxycarbide with 9% C and no H", "r²SCAN+rVV10": 1.56, "r²SCAN": 1.58, "rev-vdW-DF2": 1.62, "PBE0-D3(BJ)": 1.57}, {"member": "hydrogenated amorphous silicon carbide (SiC:H) with 42% H", "r²SCAN+rVV10": 1.16, "r²SCAN": 1.16, "rev-vdW-DF2": 1.21, "PBE0-D3(BJ)": 1.2}, {"member": "hydrogenated amorphous silicon carbonitride (SiCN:H) with 21% H", "r²SCAN+rVV10": 1.32, "r²SCAN": 1.3, "rev-vdW-DF2": 1.4, "PBE0-D3(BJ)": 1.29}, {"member": "hydrogenated amorphous silicon carbonitride (SiCN:H) with 39% H", "r²SCAN+rVV10": 1.86, "r²SCAN": 1.87, "rev-vdW-DF2": 1.95, "PBE0-D3(BJ)": 1.86}, {"member": "organosilicate glass (SiCOH) with CH₂ as a quarter of its bridges", "r²SCAN+rVV10": 2.59, "r²SCAN": 2.58, "rev-vdW-DF2": 2.57, "PBE0-D3(BJ)": 2.6}], "agreement": {"margin": 0.1, "all methods": {"on_each_member's_sign": {"agree": 7, "disagree": 0}, "on_each_pair's_order": {"agree": 19, "disagree": 0, "too_close_to_tell": 2}}, "r²SCAN against r²SCAN+rVV10": {"on_each_member's_sign": {"agree": 7, "disagree": 0}, "on_each_pair's_order": {"agree": 20, "disagree": 0, "too_close_to_tell": 1}, "mean_difference": -0.00286, "mean_absolute_difference_as_percent_of_the_mean_size": 0.7, "mean_absolute_difference_in_changes_between_members_as_percent_of_their_mean_size": 2.5}, "rev-vdW-DF2 against r²SCAN+rVV10": {"on_each_member's_sign": {"agree": 7, "disagree": 0}, "on_each_pair's_order": {"agree": 20, "disagree": 0, "too_close_to_tell": 1}, "mean_difference": 0.0671, "mean_absolute_difference_as_percent_of_the_mean_size": 4.5, "mean_absolute_difference_in_changes_between_members_as_percent_of_their_mean_size": 9.0}, "PBE0-D3(BJ) against r²SCAN+rVV10": {"on_each_member's_sign": {"agree": 7, "disagree": 0}, "on_each_pair's_order": {"agree": 19, "disagree": 0, "too_close_to_tell": 2}, "mean_difference": 0.00143, "mean_absolute_difference_as_percent_of_the_mean_size": 1.0, "mean_absolute_difference_in_changes_between_members_as_percent_of_their_mean_size": 4.1}}}, {"quantity": "the lowest energy of reaction, in eV", "methods_and_checks": ["Plane-wave PAW DFT in VASP 6.6.1, at Γ, in periodic amorphous cells with no surface, which a learned potential quenched or annealed and DFT relaxed. The learned potential PET-MAD searched the bonds, and r²SCAN+rVV10 repeated a few. The other methods are single points at its structures. A molecule H–Y splits across a bond M–X, to give M–Y and X–H. It reacts, with no second one to help it, and energies have no zero-point term. A top is a path's highest saddle, and its barrier counts from the lowest minimum found before it, inside the film. A lowest value is among the few bonds that DFT repeated, and a typical one is a mean over about three near the potential's median. Energies over the free gas include the strain of making room in a cell of fixed volume, which a surface would spare, and which can outweigh the bonds' own energies in a dense film or for a large molecule. At a metal, Y usually ends among several cations, of which M is only one and needn't be the nearest, so a film's different bonds can give much the same products. In a silicate X may have no second Si, so that the reaction there cuts no bridge between two Si. These reactions missed our thin check against measurements: the lowest energies of reaction were about 1.1 eV (530%) too low, the measured ones lay between our lowest and typical ones, and one of three orders was wrong. In small molecules all four functionals put such tops about 0.2 eV (15%) under CCSD(T)'s, so their agreement doesn't bound the error. A typical value is also unsure by about 0.2 eV (11 to 27%), from the choice of bonds. In films with a metal, a harder search moved values by up to 0.4 eV (about half their size), and a large molecule's typical ones by far more."], "members": [{"member": "amorphous SiBCN with 8% H", "note": "M and X stay bonded.", "r²SCAN+rVV10": -2.02, "r²SCAN": -1.93, "rev-vdW-DF2": -1.98, "PBE0-D3(BJ)": -2.18}, {"member": "amorphous SiOCN with 11% H", "r²SCAN+rVV10": -2.11, "r²SCAN": -2.05, "rev-vdW-DF2": -1.68, "PBE0-D3(BJ)": -2.35}, {"member": "amorphous silicon oxycarbide with 9% C and no H", "r²SCAN+rVV10": -1.3, "r²SCAN": -1.23, "rev-vdW-DF2": -1.04, "PBE0-D3(BJ)": -1.39}, {"member": "hydrogenated amorphous silicon carbide (SiC:H) with 42% H", "r²SCAN+rVV10": -0.84, "r²SCAN": -0.78, "rev-vdW-DF2": -0.65, "PBE0-D3(BJ)": -0.91}, {"member": "hydrogenated amorphous silicon carbonitride (SiCN:H) with 21% H", "r²SCAN+rVV10": -1.49, "r²SCAN": -1.42, "rev-vdW-DF2": -1.28, "PBE0-D3(BJ)": -1.77}, {"member": "hydrogenated amorphous silicon carbonitride (SiCN:H) with 39% H", "r²SCAN+rVV10": -1.13, "r²SCAN": -1.06, "rev-vdW-DF2": -1.02, "PBE0-D3(BJ)": -1.18}, {"member": "organosilicate glass (SiCOH) with CH₂ as a quarter of its bridges", "r²SCAN+rVV10": -0.14, "r²SCAN": -0.08, "rev-vdW-DF2": -0.11, "PBE0-D3(BJ)": -0.25}], "agreement": {"margin": 0.1, "all methods": {"on_each_member's_sign": {"agree": 6, "disagree": 0, "too_close_to_tell": 1}, "on_each_pair's_order": {"agree": 19, "disagree": 1, "too_close_to_tell": 1}}, "r²SCAN against r²SCAN+rVV10": {"on_each_member's_sign": {"agree": 6, "disagree": 0, "too_close_to_tell": 1}, "on_each_pair's_order": {"agree": 20, "disagree": 0, "too_close_to_tell": 1}, "mean_difference": 0.0686, "mean_absolute_difference_as_percent_of_the_mean_size": 5.3, "mean_absolute_difference_in_changes_between_members_as_percent_of_their_mean_size": 1.4}, "rev-vdW-DF2 against r²SCAN+rVV10": {"on_each_member's_sign": {"agree": 7, "disagree": 0}, "on_each_pair's_order": {"agree": 19, "disagree": 0, "too_close_to_tell": 2}, "mean_difference": 0.181, "mean_absolute_difference_as_percent_of_the_mean_size": 14.1, "mean_absolute_difference_in_changes_between_members_as_percent_of_their_mean_size": 20.2}, "PBE0-D3(BJ) against r²SCAN+rVV10": {"on_each_member's_sign": {"agree": 7, "disagree": 0}, "on_each_pair's_order": {"agree": 20, "disagree": 0, "too_close_to_tell": 1}, "mean_difference": -0.143, "mean_absolute_difference_as_percent_of_the_mean_size": 11.1, "mean_absolute_difference_in_changes_between_members_as_percent_of_their_mean_size": 12.7}}}, {"quantity": "a typical top over the free gas, in eV", "methods_and_checks": ["Plane-wave PAW DFT in VASP 6.6.1, at Γ, in periodic amorphous cells with no surface, which a learned potential quenched or annealed and DFT relaxed. The learned potential PET-MAD searched the bonds, and r²SCAN+rVV10 repeated a few. The other methods are single points at its structures. A molecule H–Y splits across a bond M–X, to give M–Y and X–H. It reacts, with no second one to help it, and energies have no zero-point term. A top is a path's highest saddle, and its barrier counts from the lowest minimum found before it, inside the film. A lowest value is among the few bonds that DFT repeated, and a typical one is a mean over about three near the potential's median. Energies over the free gas include the strain of making room in a cell of fixed volume, which a surface would spare, and which can outweigh the bonds' own energies in a dense film or for a large molecule. At a metal, Y usually ends among several cations, of which M is only one and needn't be the nearest, so a film's different bonds can give much the same products. In a silicate X may have no second Si, so that the reaction there cuts no bridge between two Si. These reactions missed our thin check against measurements: the lowest energies of reaction were about 1.1 eV (530%) too low, the measured ones lay between our lowest and typical ones, and one of three orders was wrong. In small molecules all four functionals put such tops about 0.2 eV (15%) under CCSD(T)'s, so their agreement doesn't bound the error. A typical value is also unsure by about 0.2 eV (11 to 27%), from the choice of bonds. In films with a metal, a harder search moved values by up to 0.4 eV (about half their size), and a large molecule's typical ones by far more."], "members": [{"member": "amorphous SiBCN with 8% H", "note": "It's over 3 bonds. The potential found a path of this reaction's own at only 11 of 24 random bonds.", "r²SCAN+rVV10": 3.03, "r²SCAN": 3.13, "rev-vdW-DF2": 2.99, "PBE0-D3(BJ)": 2.91}, {"member": "amorphous SiOCN with 11% H", "note": "It's over 3 bonds.", "r²SCAN+rVV10": 3.04, "r²SCAN": 3.14, "rev-vdW-DF2": 3.05, "PBE0-D3(BJ)": 2.99}, {"member": "amorphous silicon oxycarbide with 9% C and no H", "note": "It's over 3 bonds.", "r²SCAN+rVV10": 3.07, "r²SCAN": 3.17, "rev-vdW-DF2": 3.11, "PBE0-D3(BJ)": 3.04}, {"member": "hydrogenated amorphous silicon carbide (SiC:H) with 42% H", "note": "It's over 3 bonds.", "r²SCAN+rVV10": 2.82, "r²SCAN": 2.93, "rev-vdW-DF2": 2.76, "PBE0-D3(BJ)": 2.8}, {"member": "hydrogenated amorphous silicon carbonitride (SiCN:H) with 21% H", "note": "It's over 3 bonds.", "r²SCAN+rVV10": 2.71, "r²SCAN": 2.81, "rev-vdW-DF2": 2.74, "PBE0-D3(BJ)": 2.63}, {"member": "hydrogenated amorphous silicon carbonitride (SiCN:H) with 39% H", "note": "It's over 3 bonds.", "r²SCAN+rVV10": 3.25, "r²SCAN": 3.34, "rev-vdW-DF2": 3.23, "PBE0-D3(BJ)": 3.22}, {"member": "organosilicate glass (SiCOH) with CH₂ as a quarter of its bridges", "note": "It's over 3 bonds.", "r²SCAN+rVV10": 2.96, "r²SCAN": 3.05, "rev-vdW-DF2": 2.95, "PBE0-D3(BJ)": 2.95}], "agreement": {"margin": 0.1, "all methods": {"on_each_member's_sign": {"agree": 7, "disagree": 0}, "on_each_pair's_order": {"agree": 14, "disagree": 0, "too_close_to_tell": 7}}, "r²SCAN against r²SCAN+rVV10": {"on_each_member's_sign": {"agree": 7, "disagree": 0}, "on_each_pair's_order": {"agree": 16, "disagree": 0, "too_close_to_tell": 5}, "mean_difference": 0.0986, "mean_absolute_difference_as_percent_of_the_mean_size": 3.3, "mean_absolute_difference_in_changes_between_members_as_percent_of_their_mean_size": 3.6}, "rev-vdW-DF2 against r²SCAN+rVV10": {"on_each_member's_sign": {"agree": 7, "disagree": 0}, "on_each_pair's_order": {"agree": 15, "disagree": 0, "too_close_to_tell": 6}, "mean_difference": -0.00714, "mean_absolute_difference_as_percent_of_the_mean_size": 1.0, "mean_absolute_difference_in_changes_between_members_as_percent_of_their_mean_size": 21.4}, "PBE0-D3(BJ) against r²SCAN+rVV10": {"on_each_member's_sign": {"agree": 7, "disagree": 0}, "on_each_pair's_order": {"agree": 15, "disagree": 0, "too_close_to_tell": 6}, "mean_difference": -0.0486, "mean_absolute_difference_as_percent_of_the_mean_size": 1.6, "mean_absolute_difference_in_changes_between_members_as_percent_of_their_mean_size": 21.4}}}, {"quantity": "a typical barrier, in eV", "methods_and_checks": ["Plane-wave PAW DFT in VASP 6.6.1, at Γ, in periodic amorphous cells with no surface, which a learned potential quenched or annealed and DFT relaxed. The learned potential PET-MAD searched the bonds, and r²SCAN+rVV10 repeated a few. The other methods are single points at its structures. A molecule H–Y splits across a bond M–X, to give M–Y and X–H. It reacts, with no second one to help it, and energies have no zero-point term. A top is a path's highest saddle, and its barrier counts from the lowest minimum found before it, inside the film. A lowest value is among the few bonds that DFT repeated, and a typical one is a mean over about three near the potential's median. Energies over the free gas include the strain of making room in a cell of fixed volume, which a surface would spare, and which can outweigh the bonds' own energies in a dense film or for a large molecule. At a metal, Y usually ends among several cations, of which M is only one and needn't be the nearest, so a film's different bonds can give much the same products. In a silicate X may have no second Si, so that the reaction there cuts no bridge between two Si. These reactions missed our thin check against measurements: the lowest energies of reaction were about 1.1 eV (530%) too low, the measured ones lay between our lowest and typical ones, and one of three orders was wrong. In small molecules all four functionals put such tops about 0.2 eV (15%) under CCSD(T)'s, so their agreement doesn't bound the error. A typical value is also unsure by about 0.2 eV (11 to 27%), from the choice of bonds. In films with a metal, a harder search moved values by up to 0.4 eV (about half their size), and a large molecule's typical ones by far more."], "members": [{"member": "amorphous SiBCN with 8% H", "note": "It's over 3 bonds. The potential found a path of this reaction's own at only 11 of 24 random bonds.", "r²SCAN+rVV10": 1.54, "r²SCAN": 1.53, "rev-vdW-DF2": 1.53, "PBE0-D3(BJ)": 1.54}, {"member": "amorphous SiOCN with 11% H", "note": "It's over 3 bonds.", "r²SCAN+rVV10": 2.85, "r²SCAN": 2.85, "rev-vdW-DF2": 2.86, "PBE0-D3(BJ)": 2.83}, {"member": "amorphous silicon oxycarbide with 9% C and no H", "note": "It's over 3 bonds.", "r²SCAN+rVV10": 2.55, "r²SCAN": 2.55, "rev-vdW-DF2": 2.56, "PBE0-D3(BJ)": 2.57}, {"member": "hydrogenated amorphous silicon carbide (SiC:H) with 42% H", "note": "It's over 3 bonds.", "r²SCAN+rVV10": 2.8, "r²SCAN": 2.81, "rev-vdW-DF2": 2.73, "PBE0-D3(BJ)": 2.82}, {"member": "hydrogenated amorphous silicon carbonitride (SiCN:H) with 21% H", "note": "It's over 3 bonds.", "r²SCAN+rVV10": 2.65, "r²SCAN": 2.65, "rev-vdW-DF2": 2.65, "PBE0-D3(BJ)": 2.64}, {"member": "hydrogenated amorphous silicon carbonitride (SiCN:H) with 39% H", "note": "It's over 3 bonds.", "r²SCAN+rVV10": 3.29, "r²SCAN": 3.29, "rev-vdW-DF2": 3.27, "PBE0-D3(BJ)": 3.3}, {"member": "organosilicate glass (SiCOH) with CH₂ as a quarter of its bridges", "note": "It's over 3 bonds.", "r²SCAN+rVV10": 3.04, "r²SCAN": 3.05, "rev-vdW-DF2": 3.02, "PBE0-D3(BJ)": 3.06}], "agreement": {"margin": 0.1, "all methods": {"on_each_member's_sign": {"agree": 7, "disagree": 0}, "on_each_pair's_order": {"agree": 18, "disagree": 0, "too_close_to_tell": 3}}, "r²SCAN against r²SCAN+rVV10": {"on_each_member's_sign": {"agree": 7, "disagree": 0}, "on_each_pair's_order": {"agree": 19, "disagree": 0, "too_close_to_tell": 2}, "mean_difference": 0.00143, "mean_absolute_difference_as_percent_of_the_mean_size": 0.2, "mean_absolute_difference_in_changes_between_members_as_percent_of_their_mean_size": 1.2}, "rev-vdW-DF2 against r²SCAN+rVV10": {"on_each_member's_sign": {"agree": 7, "disagree": 0}, "on_each_pair's_order": {"agree": 18, "disagree": 0, "too_close_to_tell": 3}, "mean_difference": -0.0143, "mean_absolute_difference_as_percent_of_the_mean_size": 0.7, "mean_absolute_difference_in_changes_between_members_as_percent_of_their_mean_size": 5.0}, "PBE0-D3(BJ) against r²SCAN+rVV10": {"on_each_member's_sign": {"agree": 7, "disagree": 0}, "on_each_pair's_order": {"agree": 19, "disagree": 0, "too_close_to_tell": 2}, "mean_difference": 0.00571, "mean_absolute_difference_as_percent_of_the_mean_size": 0.5, "mean_absolute_difference_in_changes_between_members_as_percent_of_their_mean_size": 3.1}}}, {"quantity": "a typical energy of reaction, in eV", "methods_and_checks": ["Plane-wave PAW DFT in VASP 6.6.1, at Γ, in periodic amorphous cells with no surface, which a learned potential quenched or annealed and DFT relaxed. The learned potential PET-MAD searched the bonds, and r²SCAN+rVV10 repeated a few. The other methods are single points at its structures. A molecule H–Y splits across a bond M–X, to give M–Y and X–H. It reacts, with no second one to help it, and energies have no zero-point term. A top is a path's highest saddle, and its barrier counts from the lowest minimum found before it, inside the film. A lowest value is among the few bonds that DFT repeated, and a typical one is a mean over about three near the potential's median. Energies over the free gas include the strain of making room in a cell of fixed volume, which a surface would spare, and which can outweigh the bonds' own energies in a dense film or for a large molecule. At a metal, Y usually ends among several cations, of which M is only one and needn't be the nearest, so a film's different bonds can give much the same products. In a silicate X may have no second Si, so that the reaction there cuts no bridge between two Si. These reactions missed our thin check against measurements: the lowest energies of reaction were about 1.1 eV (530%) too low, the measured ones lay between our lowest and typical ones, and one of three orders was wrong. In small molecules all four functionals put such tops about 0.2 eV (15%) under CCSD(T)'s, so their agreement doesn't bound the error. A typical value is also unsure by about 0.2 eV (11 to 27%), from the choice of bonds. In films with a metal, a harder search moved values by up to 0.4 eV (about half their size), and a large molecule's typical ones by far more."], "members": [{"member": "amorphous SiBCN with 8% H", "note": "It's over 3 bonds. The potential found a path of this reaction's own at only 11 of 24 random bonds.", "r²SCAN+rVV10": 0.91, "r²SCAN": 1.01, "rev-vdW-DF2": 0.93, "PBE0-D3(BJ)": 0.72}, {"member": "amorphous SiOCN with 11% H", "note": "It's over 3 bonds.", "r²SCAN+rVV10": 1.16, "r²SCAN": 1.25, "rev-vdW-DF2": 1.2, "PBE0-D3(BJ)": 1.1}, {"member": "amorphous silicon oxycarbide with 9% C and no H", "note": "It's over 3 bonds.", "r²SCAN+rVV10": 1.12, "r²SCAN": 1.21, "rev-vdW-DF2": 1.21, "PBE0-D3(BJ)": 1.04}, {"member": "hydrogenated amorphous silicon carbide (SiC:H) with 42% H", "note": "It's over 3 bonds.", "r²SCAN+rVV10": 0.61, "r²SCAN": 0.7, "rev-vdW-DF2": 0.66, "PBE0-D3(BJ)": 0.53}, {"member": "hydrogenated amorphous silicon carbonitride (SiCN:H) with 21% H", "note": "It's over 3 bonds.", "r²SCAN+rVV10": 1.61, "r²SCAN": 1.7, "rev-vdW-DF2": 1.66, "PBE0-D3(BJ)": 1.44}, {"member": "hydrogenated amorphous silicon carbonitride (SiCN:H) with 39% H", "note": "It's over 3 bonds.", "r²SCAN+rVV10": 1.52, "r²SCAN": 1.59, "rev-vdW-DF2": 1.54, "PBE0-D3(BJ)": 1.44}, {"member": "organosilicate glass (SiCOH) with CH₂ as a quarter of its bridges", "note": "It's over 3 bonds.", "r²SCAN+rVV10": 0.54, "r²SCAN": 0.62, "rev-vdW-DF2": 0.55, "PBE0-D3(BJ)": 0.48}], "agreement": {"margin": 0.1, "all methods": {"on_each_member's_sign": {"agree": 7, "disagree": 0}, "on_each_pair's_order": {"agree": 18, "disagree": 0, "too_close_to_tell": 3}}, "r²SCAN against r²SCAN+rVV10": {"on_each_member's_sign": {"agree": 7, "disagree": 0}, "on_each_pair's_order": {"agree": 18, "disagree": 0, "too_close_to_tell": 3}, "mean_difference": 0.0871, "mean_absolute_difference_as_percent_of_the_mean_size": 8.2, "mean_absolute_difference_in_changes_between_members_as_percent_of_their_mean_size": 2.1}, "rev-vdW-DF2 against r²SCAN+rVV10": {"on_each_member's_sign": {"agree": 7, "disagree": 0}, "on_each_pair's_order": {"agree": 18, "disagree": 0, "too_close_to_tell": 3}, "mean_difference": 0.04, "mean_absolute_difference_as_percent_of_the_mean_size": 3.7, "mean_absolute_difference_in_changes_between_members_as_percent_of_their_mean_size": 6.2}, "PBE0-D3(BJ) against r²SCAN+rVV10": {"on_each_member's_sign": {"agree": 7, "disagree": 0}, "on_each_pair's_order": {"agree": 18, "disagree": 0, "too_close_to_tell": 3}, "mean_difference": -0.103, "mean_absolute_difference_as_percent_of_the_mean_size": 9.6, "mean_absolute_difference_in_changes_between_members_as_percent_of_their_mean_size": 11.6}}}]}